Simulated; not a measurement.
{"formula": "Tl4CdV5O15Cl", "space_group": "P4", "property": "large polarons", "method": {"name": "r²SCAN, by Fröhlich's model and Feynman's solution of it, from the band masses, the Born charges and the vibrations at Γ", "program": "dft", "known_error": "In our tests on six simple semiconductors and halides, the electrons' coupling lay within 20% of the value that follows from measurements in five (listed by Devreese, arXiv:cond-mat/0004497) and was half of it in CuCl (whose measured phonon we took from memory), and holes, edges of d or f bands and compounds of Pb, Bi or Po weren't tested."}, "notes": ["Spin–orbit coupling is left out. Where an edge is made of the levels of Tl, other than s levels, it can change that carrier's mass severalfold, and the other values change with the mass.", "Masses are in electron masses, at the polar phonons' energy from each band edge, and α is the Fröhlich coupling. The model leaves out short-range forces, which can trap a carrier whatever its α.", "Here k is in the reciprocal vectors of the cell that is given.", "The remaining notes are on the crystal's structure and ground state.", "In our tests on thirteen oxides of pentavalent V, the gap in r²SCAN was from 13% narrower than the measured one to 30% wider, and more often wider."], "caution": "Some of these results are doubtful; see the notes after them.", "structure": {"cell": {"a": 9.127, "c": 5.489}, "sites": [["Tl", "4d", 0.163, 0.3167, 0], ["Cd", "1a", 0, 0, 0.5828], ["V", "1b", 0.5, 0.5, 0.541], ["V", "4d", 0.1431, 0.6199, 0.5216], ["O", "1b", 0.5, 0.5, 0.2533], ["O", "2c", 0, 0.5, 0.6265], ["O", "4d", 0.1168, 0.7874, 0.6409], ["O", "4d", 0.1425, 0.6278, 0.224], ["O", "4d", 0.3092, 0.5516, 0.6317], ["Cl", "1a", 0, 0, 0.1105]], "relaxed_in": "r²SCAN", "starting_structure": "a measured one from the Crystallography Open Database"}, "values": {"electron_frohlich_coupling": null, "electron_polaron_binding_meV": null, "electron_polaron_mass_m_e": null, "hole_frohlich_coupling": null, "hole_polaron_binding_meV": null, "hole_polaron_mass_m_e": null, "mean_longitudinal_polar_phonon_meV": null}, "ground_state": {"method": "r²SCAN", "program": "dft", "energy_above_hull_meV_per_atom": 0, "magnetic_order": "none"}, "notes_on_the_results": {"notes": ["A polar vibration is so soft that the coupling depends on small errors in the forces. The lowest polar one lies at 26 cm⁻¹, and its kinetic energy is 75% Tl and 14% O. Adding (2.5 meV)² to the square of each vibration's energy changes the coupling by more than our limit of 8%.", "ε∞ is 4.14 and ε₀ is 19.5, and 1/ε∞ − 1/ε₀, as a mean over directions, is 0.188. The longitudinal polar modes that screen most lie between 6 and 115 meV. One mean stands for them only roughly. Of all this, only ε∞ counts as a value.", "Electrons, at Z: the conductivity mass is 5.4, and α uses ⟨√m⟩² = 6.6. Summed over the polar modes, α is 11.66, and with a mean phonon of 31 meV the length √(ħ/2mω) is 4.3 Å. The polaron is bound by 531 meV, and its mass is 5400. With the band's anisotropy, the coupling is taken to add to the polaron's mass as α = 15.74 would in a round band. By direction and band, the masses run from about 3.3 to 31 or more, so one mass stands for them only roughly. The polaron's binding and mass are unsure, since so strongly coupled a carrier may well trap itself and hop, which a large polaron's model doesn't describe. None of these numbers for the electrons counts as a value, since they rest on that soft vibration.", "Holes, at a point near k = (0.17, 0, 0): the conductivity mass is 2.3, and α uses ⟨√m⟩² = 2.9. Summed over the polar modes, α is 7.71, and with a mean phonon of 32 meV the length √(ħ/2mω) is 6.3 Å. The polaron is bound by 299 meV, and its mass is 210. With the band's anisotropy, the coupling is taken to add to the polaron's mass as α = 9.60 would in a round band. By direction and band, the masses run from about 1.4 to 18 or more, so one mass stands for them only roughly. The polaron's binding and mass are unsure, since so strongly coupled a carrier may well trap itself and hop, which a large polaron's model doesn't describe. None of these numbers for the holes counts as a value, since they rest on that soft vibration."]}, "run_times": {"this_property": ["r²SCAN DFPT Γ-point phonons, permittivity and Born charges with their ground state (26 atoms, 45 k-points, further k-points of its own for the field's response): 2.6 min on 16 vCPUs (Intel Xeon).", "r²SCAN single point with band energies, 2 runs (26 atoms, 24 k-points): 22 s (bands at 49 k-points) and 4.8 min (bands at 197 k-points) on 16 vCPUs (Intel Xeon).", "r²SCAN single point with band energies, 3 runs (26 atoms, 24 k-points): from 25 s (bands at 1 k-point) to 33 s (bands at 5 k-points) on 4 vCPUs (Intel Xeon), summing to 89 s.", "Together these used 2.2 vCPU-hours."]}}